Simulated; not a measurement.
{"material": "amorphous Si₄₂Al₃₄Mg₂₄ oxide", "nominal_atomic_percent": {"Al": 13.13, "Mg": 9.27, "O": 61.39, "Si": 16.22}, "how_its_cells_were_made": "The learned potential PET-MAD-S 1.6 cooled 6 melts of about 99 atoms (starting temperature 3800 to 4400 K) at 83 to 97 K/ps, with its pressure corrected to DFT's, to 45% of their starting temperature, and then to 300 K in a few ps. VASP, in r²SCAN+rVV10 without spin, then relaxed each glass's atoms and volume at 0 K. Springs kept the hot anions from pairing. So fast a quench leaves more disorder than a real glass has, and the composition may really crystallise or unmix.", "cell": "Number 3 of 6. One cell's values scatter about the glass's.", "atoms_in_the_cell": {"Al": 12, "Mg": 9, "O": 59, "Si": 16}, "structure": {"method": "A learned potential's quench, last relaxed in r²SCAN+rVV10 by our DFT code.", "cubic_cell_side_angstrom": 10.56, "positions_angstrom": {"Al": [[8.8, 7.8, 1.72], [0.78, 6.8, 1.42], [10.44, 5.67, 5.3], [3.98, 1.45, 5.67], [1.34, 9.86, 0.83], [7.79, 5.91, 6.25], [5.21, 3.03, 9.89], [2.15, 7.77, 9.33], [0.95, 3.03, 4.52], [0.72, 4.13, 0.06], [2.41, 6.66, 5.88], [1.13, 8.4, 3.59]], "Mg": [[6.59, 8.36, 7.95], [4.45, 10.17, 10.35], [4.5, 10.13, 2.81], [3.19, 4.4, 2.13], [0.7, 8.9, 6.45], [6.04, 3.19, 6.81], [6.78, 4.15, 3.67], [8.56, 2.73, 9.43], [5.5, 8.45, 4.99]], "O": [[1.53, 1.19, 8.43], [0.75, 7.55, 8.16], [4.06, 1.83, 9.37], [9.52, 5.89, 6.97], [4.82, 4.19, 3.53], [10.25, 0.18, 6.86], [9.47, 6.28, 1.01], [1.35, 5.48, 6.7], [9.63, 3.61, 0.51], [4.19, 6.24, 1.64], [6.62, 2.55, 0.33], [1.22, 2.19, 6.04], [1.44, 5.17, 1.28], [5.78, 1.58, 5.59], [5.73, 6.41, 10.07], [7.09, 7.55, 5.62], [4.22, 8.24, 3.65], [8.92, 6.36, 4.66], [3.13, 6.38, 9.65], [2.61, 8.28, 6.51], [0.4, 5.15, 9.24], [7.74, 10.03, 7.28], [10.28, 4.18, 4.55], [1.83, 2.84, 10.47], [5.24, 0.67, 1.41], [6.09, 9.95, 9.17], [7.61, 4.77, 2.07], [10.38, 8.01, 2.49], [7.1, 6.43, 7.89], [2.54, 0.29, 0.08], [6.86, 1.93, 8.19], [4.3, 4.23, 0.29], [6.74, 2.04, 3.16], [7.95, 0.59, 1.53], [2.15, 7.29, 2.6], [3.28, 9.05, 8.84], [9.21, 8.96, 5.36], [10.39, 0.06, 0.66], [2.4, 3.96, 4.01], [1.17, 9.79, 4.75], [3.34, 0.79, 4.12], [9.84, 2.6, 7.98], [4.01, 3.21, 5.99], [1.28, 8.15, 0.25], [7.76, 8.11, 3.07], [8.44, 8.82, 0.37], [6.1, 10.12, 4.06], [5.08, 8.64, 6.86], [7.9, 4.86, 9.9], [0.94, 7.16, 4.94], [7.0, 4.48, 5.67], [5.75, 4.2, 8.6], [4.04, 8.81, 1.19], [8.46, 0.59, 9.57], [0.89, 1.66, 3.42], [3.8, 5.81, 5.38], [1.88, 9.88, 2.52], [8.25, 0.87, 5.07], [3.56, 0.23, 6.8]], "Si": [[6.73, 0.97, 4.45], [8.85, 10.38, 6.12], [0.32, 5.96, 7.9], [6.63, 5.47, 9.09], [0.42, 1.7, 7.35], [8.28, 7.83, 4.54], [8.61, 4.85, 0.87], [4.29, 5.84, 0.04], [3.68, 9.27, 7.27], [8.84, 10.38, 0.42], [3.7, 7.67, 2.25], [3.81, 4.3, 4.78], [7.16, 0.42, 8.56], [1.77, 0.4, 3.77], [2.46, 1.61, 9.69], [6.61, 1.48, 1.57]]}}, "density": {"method": "The volume that VASP's r²SCAN+rVV10 gave after the learned potential's quench.", "known_error": "It was 4% from the measured density (root mean square) in 45 oxide glasses and dense films.", "g_per_cm3": 2.73}, "thermal_conductivity": {"method": "Calculated by the harmonic theory of Allen and Feldman, in r²SCAN+rVV10 without spin, by our plane-wave PAW DFT code. That relaxed the cell's atoms again at its volume, to 0.003 eV/Å, and found its force constants by perturbation theory, at 500 eV and Γ. They were interpolated to 4×4×4 wavevectors, with the long-ranged forces of the Born charges. A mode's diffusivity sums its couplings to the others by the heat flux, and we gave that sum's delta function a Gaussian's standard deviation of 1.5 meV, which is four spacings of the lower half of the modes. The modes have Bose–Einstein statistics, and the structure is frozen at every temperature. Anharmonicity, the long free paths of sound waves, any electrons' heat and a film's interfaces are left out.", "known_error": "It usually reads low, and it failed its check on films. For about 55 bulk oxide glasses at room temperature, it gave a median 0.8 of the measured value, and 0.65 to 1.1 for eight in ten. About a quarter of those were measured as diffusivities, which we multiplied by our own heat capacities. For 19 oxide and nitride films the median was 0.8 too, but that range was 0.5 to 1.6, and it predicted the changes between one laboratory's films no better than assuming none. In–Zn and In–Ga–Zn oxides read 0.45 to 0.75, and no oxide of Hf or Zr could be checked. Other temperatures are nearly unchecked, and the cold values can be much lower still, as Si₃N₄'s was at 100 K.", "at_300_k_w_per_m_k": 1.06, "along_x_y_and_z_at_300_k_w_per_m_k": [1.04, 1.06, 1.08], "by_temperature_w_per_m_k": {"100 K": 0.477, "150 K": 0.704, "200 K": 0.864, "250 K": 0.977, "300 K": 1.06, "400 K": 1.17, "500 K": 1.23, "600 K": 1.27}}, "dielectric_response": {"method": "Perturbation theory in r²SCAN+rVV10 by our DFT code, on a shifted 2×2×2 mesh, with the ions' part from the harmonic modes at Γ. One soft mode can dominate that part in a cell.", "known_error": "These weren't themselves checked against measurements. In 356 oxide cells both constants were a median 2% above those of a method in VASP, whose static constant erred by about 25% against measured oxides. That one was 1.6 to 1.8 times too high for five of nine films with much La or Zr, and only 0.4 to 0.6 of the four highest measured constants, those of Nb₂O₅, SrTa₂O₆, LaLuO₃ and a bismuth borate.", "electronic_dielectric_constant": 2.51, "static_dielectric_constant": 6.37, "mean_born_charges_e": {"Al": 2.69, "Mg": 2.07, "O": -1.7, "Si": 3.07}}, "run_times": ["r²SCAN+rVV10 relaxation, perturbation theory with a field and Allen–Feldman sums in our DFT code (96 atoms): 425 s on 16 vCPUs (AMD EPYC)."]}